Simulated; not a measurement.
{"formula": "V2Rh5Pt", "space_group": "Amm2", "property": "electric field gradients and quadrupole couplings", "method": {"name": "r²SCAN", "program": "dft", "known_error": "These runs use's own PAW data, which differ from the ground state's."}, "notes": ["The gradients are for atoms at rest. Vzz is the tensor's principal value of largest size. A coupling is the size of eQVzz/h, for the isotope's tabulated quadrupole moment Q (Stone, IAEA, INDC(NDS)-0833, 2021). A site's number counts its element's sites in the structure's order.", "Spin–orbit coupling is left out, which can move the gradients at and beside Pt. In our tests it moved some heavy elements' by next to nothing, and Bi's in Bi₂Se₃ by over half.", "We haven't compared a gradient at Pt with measurement, so the known error doesn't cover it."], "values": {"sites": {"V1": {"Vzz_1e21_V_per_m2": -1.39, "asymmetry": 0.2, "isotope": "51V", "quadrupole_coupling_size_MHz": 1.74, "highest_NQR_line_MHz": 0.372}, "V2": {"Vzz_1e21_V_per_m2": -1.71, "asymmetry": 0.04, "isotope": "51V", "quadrupole_coupling_size_MHz": 2.15, "highest_NQR_line_MHz": 0.46}, "Rh1": {"Vzz_1e21_V_per_m2": 2.53, "asymmetry": 0.73}, "Rh2": {"Vzz_1e21_V_per_m2": 2.93, "asymmetry": 0.72}, "Rh3": {"Vzz_1e21_V_per_m2": 2.28, "asymmetry": 0.54}, "Pt": {"Vzz_1e21_V_per_m2": 5.26, "asymmetry": 0.73, "Vzz_axis": "along b (towards a neighbouring V)"}}}, "structure": {"cell": {"a": 4.297, "b": 5.418, "c": 9.344}, "sites": [["V", "2a", 0, 0, 0], ["V", "2b", 0.5, 0, 0.328], ["Rh", "2a", 0, 0, 0.495], ["Rh", "4d", 0, 0.2463, 0.245], ["Rh", "4e", 0.5, 0.2496, 0.0784], ["Pt", "2b", 0.5, 0, 0.8304]], "relaxed_in": "r²SCAN", "starting_structure": "a calculated one from the Open Quantum Materials Database"}, "ground_state": {"method": "r²SCAN", "program": "dft", "energy_above_hull_meV_per_atom": 0, "magnetic_order": "none"}, "notes_on_the_results": {"notes": ["By Löwdin's projections in the DFT code, Pt's d orbitals hold 8.83 electrons, and dxy + dx²−y² − (dxz + dyz)/2 − dz² is −0.01, with z along the axis of Vzz. These counts move charge from anions to cations, so they compare only between sites with like neighbours, and to about 0.03 electron. A positive imbalance makes Vzz more positive, but uneven p orbitals, which aren't counted, often outweigh it.", "The gradient at Pt is what is left of large parts that cancel.", "At V1, V2, Rh1, Rh2 and Rh3, a coarser mesh of k-points may change the gradient by up to a quarter, or by 0.04 × 10²¹ V/m² where it is small."]}, "run_times": {"this_property": ["r²SCAN single point with electric field gradients (8 atoms, 3,510 k-points): 2.1 min on 4 vCPUs (Intel Xeon).", "r²SCAN single point with electric field gradients on a coarser k-mesh as a check (8 atoms, 1,872 k-points): 62 s on 4 vCPUs (Intel Xeon).", "r²SCAN single point (8 atoms, 864 k-points): 64 s on 4 vCPUs (AMD EPYC).", "Together these used 17 vCPU-minutes."]}}